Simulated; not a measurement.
{"formula": "LiNbO3", "space_group": "R3c", "property": "a dopant's or impurity's charge states, levels and formation energy", "of": {"defect": "B on Li's site"}, "series": ["Guests on Li's site in LiNbO3 (R3c)", "B on Li's site in different crystals"], "results": {"r²SCAN": {"method": {"name": "r²SCAN supercell at one k-point, searched from several starting structures in PBEsol, corrected for its size, and set against HSE06's band edges, with the energies of the states that are stable or nearly so from a larger supercell of 190 atoms", "program": "VASP 6.6.1 for the supercells and the alignment of the band edges, and our DFT code for the host's permittivities, gap in HSE06 and competing phases, with our own scripts for the search, the relaxations and the size correction", "known_error": "As it's run here, against 16 measured levels of s and p elements on a site (12 in Si or Ge), this method was 0.09 eV off on average, or 7% of the gap (34% at worst), where guessing mid-gap is 31% off. That passed our mark. It gave no value for 2 more. The tests of the method as it's run here weren't blind: the calculation, and our rules for which values count, were refined after results on those cases had been seen, though nothing was fitted to them. Formation energies were checked only for 8 interstitial 3d metals in Si, and were 0.43 eV (16%) from measured ones on average, and mostly too low.", "formation_energies": "They are VASP's, all raised by 0.11 eV, which is our DFT code's difference from it on single points at a charge of +2, each with its own elements. That is because VASP's PAW files here are lighter."}, "values": {"host_band_gap_in_HSE06_eV": 5.03, "stable_charges": [2, 1, 0], "further_charges_may_be_stable": true, "transition_levels": [{"charges": "+2/+1", "rests_on": "the carrier's orbital in the distorted cell without it, which avoids self-interaction", "above_valence_band_eV": 4.15, "below_conduction_band_eV": 0.88, "kind": "electron localised at the defect"}, {"charges": "+1/0", "above_valence_band_eV": null, "below_conduction_band_eV": null}], "formation_energy_with_fermi_level_at_valence_band_top_eV": {"+2": -6.3, "+1": -2.15, "0": null}, "formation_energy_with_fermi_level_in_mid_gap_eV": -1.27, "growth_for_these_energies": {"favours_the_defect": "most", "chemical_potentials_from_elements_at_0_K_eV": {"B": -1.21, "Li": -1.97}, "in_equilibrium_with": ["solid LiNbO₂ from the Materials Project", "solid NbBO₄ from the Materials Project"]}, "unpaired_electrons": {"+2": 0, "+1": 1}, "capture_of_a_carrier": {"charge_before": 1, "captures": "hole", "zero_phonon_line_eV": 4.15, "relaxation_energy_eV": 0.77, "mean_phonon_energy_meV": 90, "huang_rhys_factor": 8.5, "classical_barrier_to_nonradiative_capture_eV": 3.69, "emission_peak_if_radiative_eV": 3.38, "emission_width_at_300_K_eV": 0.64}}, "bader_charges": {"method": "Bader's partition of r²SCAN's density in our DFT code, on VASP's structures and spins, in units of e. They are usually much smaller than formal charges.", "by_the_cell's_charge": {"+2": {"guest": 2.42, "atom_that_it_replaces": 0.91, "nearest_neighbours": [{"element": "O", "count": 3, "mean_charge": -1.5, "in_the_perfect_crystal": -1.26}]}}}, "second_code": {"method": "Our DFT code repeated the stable states in r²SCAN as single points on VASP's structures and spins, with its own PAW files and its own energies of the elements. It then searched each for a lower electronic state, with the spin free and the atoms held. The structures, the band edges, any change in a larger supercell and any hydrogen-like estimate are taken from the first calculation, so those aren't checked. For a localised carrier only the closed shell at its structure was repeated, since its energy is taken from that.", "levels_above_valence_band": {"(+2/+1)": {"VASP_eV": 4.15, "dft_eV": 4.23, "difference_as_percent_of_the_gap": 1.6}}, "formation_energy_from_the_elements_in_mid_gap": {"VASP_eV": -0.61, "dft_eV": -0.5, "difference_as_percent": 18.3}, "search_by_charge": {"+2": "It found no state more than 0.05 eV lower."}}}, "HSE06": {"method": {"name": "HSE06 supercell at one k-point, with the atoms relaxed from where r²SCAN left them after a search in PBEsol, and corrected for its size, with r²SCAN's changes of energy in a larger supercell of 190 atoms", "program": "Our DFT code, after the semilocal runs in VASP 6.6.1, with our own scripts for the search, the relaxations and the size correction", "known_error": "As it's run here, against 18 measured levels of s and p elements on a site (13 in Si or Ge), this method was 0.08 eV off on average, or 9% of the gap (36% at worst), and mostly too high, where guessing mid-gap is 32% off. That passed our mark. The tests of the method as it's run here weren't blind: the calculation, and our rules for which values count, were refined after results on those cases had been seen, though nothing was fitted to them."}, "values": {"host_band_gap_eV": 5.13, "stable_charges": [2, 1, 0], "further_charges_may_be_stable": true, "transition_levels": [{"charges": "+2/+1", "above_valence_band_eV": 4.29, "below_conduction_band_eV": 0.84}, {"charges": "+1/0", "above_valence_band_eV": null, "below_conduction_band_eV": null}], "capture_of_a_carrier": {"charge_before": 1, "captures": "hole", "zero_phonon_line_eV": 4.29, "relaxation_energy_eV": 0.88, "mean_phonon_energy_meV": 91, "huang_rhys_factor": 9.7, "classical_barrier_to_nonradiative_capture_eV": 3.28, "emission_peak_if_radiative_eV": 3.41, "emission_width_at_300_K_eV": 0.69}}}, "DD-RSH-CAM": {"method": {"name": "DD-RSH-CAM supercell at one k-point, with the atoms relaxed from where r²SCAN left them after a search in PBEsol, and corrected for its size, with r²SCAN's changes of energy in a larger supercell of 190 atoms", "program": "Our DFT code, after the semilocal runs in VASP 6.6.1, with our own scripts for the search, the relaxations and the size correction", "known_error": "As it's run here, against 16 measured levels of s and p elements on a site (13 in Si or Ge), this method was 0.10 eV off on average, or 10% of the gap (42% at worst), and mostly too high, where guessing mid-gap is 31% off. That passed our mark. It gave no value for 2 more. The tests of the method as it's run here weren't blind: the calculation, and our rules for which values count, were refined after results on those cases had been seen, though nothing was fitted to them."}, "values": {"host_band_gap_eV": 6.19, "stable_charges": [2, 1, 0], "further_charges_may_be_stable": true, "transition_levels": [{"charges": "+2/+1", "above_valence_band_eV": 4.87, "below_conduction_band_eV": 1.32}, {"charges": "+1/0", "above_valence_band_eV": 6.01, "below_conduction_band_eV": 0.18, "doubt": "One of its states may have a widely spread carrier, so it is less sure"}], "capture_of_a_carrier": {"charge_before": 1, "captures": "hole", "zero_phonon_line_eV": 4.87, "relaxation_energy_eV": 1.01, "mean_phonon_energy_meV": 93, "huang_rhys_factor": 10.9, "classical_barrier_to_nonradiative_capture_eV": 3.67, "emission_peak_if_radiative_eV": 3.86, "emission_width_at_300_K_eV": 0.74}}}}, "agreement": "The functionals r²SCAN, HSE06 and DD-RSH-CAM agree that this defect can turn positive (a donor level), and that it is stable at a charge of +2, +1 and 0. A level counts here however deep it is, and needn't dope the crystal. Further charges may be stable in each. The one level that can be compared is (+2/+1): r²SCAN, HSE06 and DD-RSH-CAM put it 83%, 84% and 79% of the way up their gaps, and differ by 5% of the gap. Levels that aren't settled in r²SCAN and HSE06 are left out of this comparison, and may differ more. These results aren't independent: the hybrids start from r²SCAN's structures and spins, or from each other's, and try no other charge, and r²SCAN takes HSE06's band edges.", "formation_energy_from_the_elements_in_mid_gap": {"about": "The guest comes from its element at 0 K, and any atom that it replaces returns to its own, so no compound limits their chemical potentials. The Fermi level is in the middle of HSE06's gap, and each method has its own lowest charge there. The elements have r²SCAN's structures and magnetic orders in each method, but for weak moments and moves worth under 0.05 eV, and any change that r²SCAN found in a larger supercell is added in each. Unless it's noted otherwise, the r²SCAN and rev-vdW-DF2 values are VASP's, shifted by our DFT code's difference from it on single points in r²SCAN. The HSE06 value comes from the same code and supercells as its levels, with no dispersion forces. The rev-vdW-DF2 value comes from single points in VASP on r²SCAN's structures and spins, at each charge within 0.5 eV of the lowest in r²SCAN. HSE06's and rev-vdW-DF2's formation energies haven't been checked against measurements.", "r²SCAN": {"program": "VASP, shifted towards our DFT code", "charge": 2, "energy_eV": -0.5}, "HSE06": {"program": "our DFT code", "charge": 2, "energy_eV": -0.49, "by_charge_with_fermi_level_at_valence_band_top_eV": {"+2": -5.62, "+1": -1.33}}, "rev-vdW-DF2": {"program": "VASP, shifted towards our DFT code", "charge": 2, "energy_eV": -0.39}, "agreement": {"on_the_sign": "they agree", "spread_eV": 0.11, "spread_as_percent_of_the_mean_size": 24}}, "explaining_quantities": {"about": "These are for the first supercell, and the charges that came out stable, except those whose energy is only an estimate. Each functional relaxes from the last one's structure, and stops once it's predicted to gain under 8 meV more (16 in r²SCAN, after its first step), so distances may be a few hundredths of an Å off its own minimum, or still the last one's. One k-point can split bonds that should be equal, by as much as 6% for a soft centre in a narrow gap, and so a splitting of that size doesn't show a real distortion. A guest's move off its site may be false too. Orbitals are Kohn–Sham ones at the supercell's one k-point, which misses the band edges, and count from that functional's own valence-band top with no correction for the cell's charge, so they aren't transition levels. The nearest atoms needn't all be bonded.", "host_band_edges_on_r²SCAN's_structure_with_the_mean_potentials_aligned": {"r²SCAN": {"valence_band_top_eV": 0.0, "conduction_band_bottom_eV": 3.94}, "HSE06": {"valence_band_top_eV": -0.71, "conduction_band_bottom_eV": 4.32}}, "host_static_permittivity_in_r²SCAN_principal_values": [24.3, 39.6, 39.6], "r²SCAN": {"moments_and_shares": "within VASP's atomic spheres", "nearest_atoms_of_the_replaced_atom_Å": {"O": [2.03, 2.03, 2.03, 2.23, 2.23, 2.23]}, "by_charge": {"+2": {"nearest_atoms_Å": {"O": [1.4, 1.4, 1.41, 2.91, 2.91, 2.91]}, "guest_off_its_site_Å": 0.71, "largest_move_of_a_host_atom_Å": 0.49, "the_cell's_moment_μB": 0, "highest_filled_orbital": {"eV": 0.0, "percent_on_the_guest": 0}, "lowest_empty_orbital": {"eV": 3.68, "percent_on_the_guest": 1}}, "+1": {"nearest_atoms_Å": {"O": [1.39, 1.41, 1.42, 2.88, 2.89, 2.94]}, "guest_off_its_site_Å": 0.69, "largest_move_of_a_host_atom_Å": 0.53, "percent_of_the_trapped_carrier_on_the_guest": 0}}}, "HSE06": {"moments_and_shares": "Hirshfeld's and Voronoi's, in our DFT code", "nearest_atoms_of_the_replaced_atom_Å": {"O": [2.06, 2.06, 2.06, 2.24, 2.25, 2.25]}, "by_charge": {"+2": {"nearest_atoms_Å": {"O": [1.41, 1.41, 1.41, 2.91, 2.91, 2.92]}, "guest_off_its_site_Å": 0.7, "largest_move_of_a_host_atom_Å": 0.54, "the_cell's_moment_μB": 0, "highest_filled_orbital": {"eV": 0.0, "percent_on_the_guest": 0}, "lowest_empty_orbital": {"eV": 4.97, "percent_on_the_guest": 1}}, "+1": {"nearest_atoms_Å": {"O": [1.39, 1.41, 1.41, 2.88, 2.91, 2.92]}, "guest_off_its_site_Å": 0.67, "largest_move_of_a_host_atom_Å": 0.59, "the_cell's_moment_μB": 1, "moment_on_the_guest_μB": 0.01, "highest_filled_orbital": {"eV": 3.71, "percent_on_the_guest": 1}, "lowest_empty_orbital": {"eV": 5.04, "percent_on_the_guest": 1}}}}, "DD-RSH-CAM": {"moments_and_shares": "Hirshfeld's and Voronoi's, in our DFT code", "nearest_atoms_of_the_replaced_atom_Å": {"O": [2.08, 2.08, 2.08, 2.25, 2.26, 2.26]}, "by_charge": {"+2": {"nearest_atoms_Å": {"O": [1.4, 1.41, 1.41, 2.9, 2.9, 2.9]}, "guest_off_its_site_Å": 0.7, "largest_move_of_a_host_atom_Å": 0.57, "the_cell's_moment_μB": 0, "highest_filled_orbital": {"eV": 0.0, "percent_on_the_guest": 0}, "lowest_empty_orbital": {"eV": 6.05, "percent_on_the_guest": 1}}, "+1": {"nearest_atoms_Å": {"O": [1.39, 1.4, 1.41, 2.89, 2.91, 2.92]}, "guest_off_its_site_Å": 0.67, "largest_move_of_a_host_atom_Å": 0.62, "the_cell's_moment_μB": 1, "moment_on_the_guest_μB": 0.01, "highest_filled_orbital": {"eV": 3.73, "percent_on_the_guest": 1}, "lowest_empty_orbital": {"eV": 6.12, "percent_on_the_guest": 1}}, "0": {"nearest_atoms_Å": {"O": [1.44, 1.45, 1.45, 2.8], "Nb": [2.41], "Li": [2.8]}, "guest_off_its_site_Å": 1.91, "largest_move_of_a_host_atom_Å": 1.26, "the_cell's_moment_μB": 0, "highest_filled_orbital": {"eV": 3.68, "percent_on_the_guest": 23}, "lowest_empty_orbital": {"eV": 6.27, "percent_on_the_guest": 0}}}}}, "structure": {"host": {"relaxed_in": "r²SCAN", "relaxed_by": "our DFT code", "cell": {"a": 5.138, "c": 13.884}, "sites": [["Li", "6a", 0, 0, 0], ["Nb", "6a", 0, 0, 0.2181], ["O", "18b", 0.0448, 0.3435, 0.2812]], "starting_structure": "a measured one from the Crystallography Open Database"}, "defect_in_r²SCAN": {"supercell_vectors_Å": [[-5.138, -8.899, 0.0], [-10.275, 0.0, 0.0], [-5.138, -2.966, -9.256]], "the_16_nearest_atoms_from_the_guest_by_charge_Å": {"+2": [["O", -0.72, -1.2, -0.02], ["O", -0.68, 1.23, -0.03], ["O", 1.41, -0.02, -0.03], ["O", 0.92, 1.34, 2.41], ["O", -1.62, 0.12, 2.41], ["O", 0.72, -1.47, 2.41], ["O", 0.69, 1.54, -2.41], ["O", -1.67, -0.18, -2.41], ["O", 0.99, -1.37, -2.41], ["Nb", -2.63, -1.43, -1.0], ["Nb", 2.56, -1.55, -0.99], ["Nb", 0.08, 3.0, -1.0], ["O", -3.22, 0.08, -0.04], ["O", 1.54, -2.84, -0.05], ["O", 1.68, 2.76, -0.03], ["Nb", -2.55, 1.43, 1.44]], "+1": [["O", 1.39, 0.0, 0.0], ["O", -0.73, -1.2, -0.04], ["O", -0.69, 1.23, -0.04], ["O", -1.6, 0.1, 2.39], ["O", 0.95, 1.32, 2.4], ["O", 0.74, -1.5, 2.41], ["O", -1.64, -0.2, -2.43], ["O", 0.73, 1.51, -2.42], ["O", 1.02, -1.39, -2.42], ["Nb", -2.61, -1.45, -1.01], ["Nb", 0.1, 2.99, -1.02], ["Nb", 2.61, -1.52, -0.98], ["O", -3.21, 0.06, -0.06], ["Nb", -2.52, 1.42, 1.41], ["O", 1.7, 2.75, -0.05], ["O", 1.49, -2.87, -0.04]]}}}, "notes": {"on all the methods": ["Charges from +2 to 0 were calculated, in a supercell of 80 atoms whose images lie 10.3 Å apart. There, at one mean-value k-point, away from Γ, VASP relaxed 39 defect structures with PBEsol, and then, with r²SCAN, the best at each charge that the defect held. A relaxation stops, often at its first step in the second functional, once it is predicted to gain under 4 meV more in the first or 8 meV in the second (16 after its first step), and that gain is counted. One that runs out of steps may have up to 50 meV left. The size correction (after Kumagai and Oba) uses a static permittivity of 24 to 40 by axis. Of the structures in PBEsol, 24 began from random distortions, at charges of +2 and +1, and one of these came to no usable end. Where PBEsol left other forms near the best there, the lowest few were relaxed in r²SCAN too. Last, two in PBEsol began from the best structure of a nearby charge. That stage found no clearly lower state that is counted.", "Only the nearest neighbours are listed, so longer bonds may be left out.", "Every value leaves out spin–orbit coupling, which in r²SCAN narrows the host's gap by 0.04 eV (1%).", "The host was relaxed with its symmetry kept. On a coarser k-mesh that both codes took, VASP's gap with the supercell's PAW files differs from our DFT code's in HSE06 by −0.108 eV (−2.2%), and in DD-RSH-CAM by −0.125 eV (−2.1%). The conduction-band bottom is set by our DFT code's gap, so depths below it from VASP's cells would change by as much against VASP's own.", "DD-RSH-CAM's share of exact exchange comes from the electronic permittivity in r²SCAN, and wasn't made self-consistent. Fitted to the screening in the random-phase approximation on r²SCAN's bands, its inverse range is 1.40 Å⁻¹.", "The search can still miss a lower structure. In 91 settled defects of a random sample, twelve further random starting structures at each charge that they held lowered the least energy at some Fermi level by over 0.1 eV in 11, in r²SCAN's first supercell. The median of those falls was 0.4 eV (17% of the gap), and the largest 1.9 eV. Counting unstable charges too, 27 of 424 states fell by over 0.1 eV. This record's values include no such further random structures.", "To scale any error here, 0.1 eV is 2% of this crystal's gap in HSE06. The tests and other runs of ours that the methods' notes cite mostly used earlier builds of the programs."], "on r²SCAN": ["Aligned by the mean electrostatic potential, HSE06's valence-band top lies 0.71 eV below r²SCAN's, and its conduction-band bottom 0.38 eV above r²SCAN's, whose gap is 3.94 eV with the supercell's settings. Unless it is said below, a deep level stays put while those edges move, so its depth changes by that edge's shift.", "With r²SCAN, VASP also relaxed the states that are stable or nearly so in a larger supercell, of 190 atoms whose images lie 13.7 Å apart, and corrected them likewise. That changed their energies by +0.06 eV at +2 and −0.02 eV at +1 with the electron trapped. The results include those changes, while the structures and the relaxation that follows a capture are the first cell's. Any other charge takes the change of the nearest one that was repeated without a trapped carrier. Counting from the valence-band top, the first cell alone gave (+2/+1) at 4.23 eV; (+1/0) not settled.", "At the level (+2/+1) the electron is localised on a single Nb (one with 6 O neighbours). Its energy is taken from the orbital that it fills, in the distorted cell with that orbital empty, since r²SCAN would spread it out, and moves with the conduction-band bottom from r²SCAN to HSE06. The level (+1/0) isn't given: a further electron may well be held like the one before it, but this method can't show how deeply. It isn't known whether the defect can turn negative.", "At a charge of +2, it has 3 O at 1.40 Å, where Li had 6 O at 2.05 to 2.24 Å (of which 3 O are now 2.91 Å away), and lies 0.7 Å off the site. At a charge of +1 the defect has the localised electron. 67% of its orbital is on one Nb, with 6% on another Nb nearby. The first Nb's 6 bonds to O, of 1.89 to 2.15 Å, lengthen by between 0.01 and 0.10 Å.", "At a charge of +1 the defect can capture a hole from the valence-band top, which frees 4.15 eV. The atoms then move, by 1.4 amu^½ Å in mass-weighted distance, and give 0.77 eV to phonons, so the emission peaks at 3.38 eV. Of that relaxation, 0.37 eV is the correction for the cell's size, mostly for the ions' polarisation beyond it. The motion and its forces are only those within the cell. By the forces that set off that motion, the phonons' mean energy is 90 meV, and so the Huang–Rhys factor is 8.5. That makes the band 0.62 eV wide at half its height in the cold, and 0.64 eV at 300 K. The two states' parabolas cross 3.7 eV up, which is the classical barrier to capture without light. Any error in HSE06's gap passes into these energies. Stiff modes rule the phonons' mean energy, so the Huang–Rhys factor is a lower bound. The hole is taken from its band's edge, though by this method it first traps itself in this crystal, by 0.74 eV, which would lower the zero-phonon line by as much. In our tests of an earlier version of this method in GaN, emission peaks were 0.15 to 0.9 eV too low, or 4 to 26% of its gap.", "These further numbers aren't settled. A state at a charge of 0 isn't counted, since this method can't put a further, loosely held electron on the same footing as the trapped first one. If it is counted, then by r²SCAN's own states, at +2, +1 and 0, without the trapped one, (+1/0) lies 1.15 eV inside the conduction band. A carrier in a wide orbital is counted from its band edge there, and moves with it from r²SCAN to HSE06. The energy of so spread an electron depends on the cell. At its one k-point, the perfect crystal's lowest empty level lies 0.00 eV above the conduction-band bottom.", "By this method an electron also traps itself in the perfect crystal, by 0.37 eV, so no more than the rest of its depth binds it to the defect.", "These numbers aren't settled, and are only for information. With the Fermi level at the valence-band top, the formation energy came out at 2.87 eV or less at a charge of 0. A bound isn't a run's energy, but that of the next charge with a weakly bound carrier added.", "O₂ is taken as no richer than at 1000 K and 1 bar, and all else is at 0 K. With the Fermi level less than 3.15 eV above the valence-band top its energy is below zero, so it would form until it had pushed the Fermi level back.", "In such a compound of Nb, HSE06's gap may be too wide as well as too narrow, and the levels' depths err with it. The edges' error also passes into the formation energies of charged states, and of those with a shallow or localised carrier.", "The chemical potentials rest on energies at 0 K in r²SCAN, by our DFT code, of the elements, the host and any competing phases, each relaxed within its symmetry and searched for lower magnetic states in small cells. Those phases were picked from lists of known and predicted crystals by earlier calculations and learned potentials' estimates, so one may have been missed. Unmeasured cells that seem to be only the host with a little of the guest weren't counted.", "The formation energy depends only on the difference between the two chemical potentials, and other pairs may give the same."], "on HSE06": ["Our DFT code then relaxed the perfect cell and four of the defect's structures in HSE06, on the same lattice. The perfect cell's atoms moved by up to 0.06 Å, which gained 0.96 eV, and the defect's structures were given the same moves beforehand. The valence-band top and the gap of 5.13 eV are HSE06's by our DFT code for the crystal's own cell, whose atoms were relaxed likewise, but on a k-mesh and with its symmetry kept. That widened the gap by 0.10 eV.", "At each structure's end our DFT code searched for a lower electronic state, with the net spin free. The atoms were held in that search, so it can miss a state that is lower only once they have moved. For the states that count it found none more than 0.03 eV lower.", "With r²SCAN, VASP also relaxed the states that are stable or nearly so in a larger supercell, of 190 atoms whose images lie 13.7 Å apart, and corrected them likewise. That changed their energies by +0.06 eV at +2 and −0.02 eV at +1. HSE06 wasn't run in that cell, and its energies at those charges are given the same changes. Any other charge takes the change of the nearest one that was repeated without a trapped carrier. Where its own electron is spread and not trapped, that state takes the change of the one without it.", "As the Fermi level rises through the gap, the defect's charge goes from +2 to +1, then 0. (+2/+1) lies 4.29 eV above the valence-band top and 0.84 eV below the conduction-band bottom. (+1/0) isn't settled: at a charge of 0, a further electron may well be held like the one before it, but this method can't show by how much. It isn't known whether the defect can turn negative.", "Counting from the valence-band top, the study from r²SCAN's energies, in HSE06's gap of 5.03 eV on r²SCAN's structure, has (+2/+1) at 4.15 eV; (+1/0) not settled. That study's energy at a charge of +1 isn't plain r²SCAN's, whose self-interaction tends to spread a carrier. The trapped electron's energy is taken from its orbital, as calculated in the same structure without that carrier.", "At a charge of +2, it has 3 O at 1.41 Å, where Li had 6 O at 2.09 to 2.26 Å (of which 3 O are now 2.93 Å away), and lies 0.7 Å off the site. At a charge of +1, with one unpaired electron and 69% of the atoms' spin on one Nb, it has 3 O at 1.40 Å, where Li had 6 O at 2.09 to 2.26 Å (of which 3 O are now 2.88 to 2.96 Å away), and lies 0.7 Å off the site.", "At a charge of 0 it can rearrange, but the best such structure that was found misses being stable by 0.17 eV where it comes nearest: it has 3 O at 1.46 Å, where Li had 6 O at 2.09 to 2.26 Å (of which 3 O are now 3.38 Å away), and lies 2.0 Å off the site, and one Nb atom has moved 1.3 Å away from the defect's site.", "The defect's own relaxation in HSE06 gained 0.17 eV at +2, 0.21 eV at +1 and 0.74 eV at 0. With self-interaction taken out, the study in r²SCAN traps an electron 0.88 eV from the conduction-band bottom, at a charge of +1. Methods can differ by half an eV or more on such a carrier, even on one structure.", "At a charge of +1 the defect can capture a hole from the valence-band top, which frees 4.29 eV. The atoms then move, by 1.7 amu^½ Å in mass-weighted distance, and give 0.88 eV to phonons, so the emission peaks at 3.41 eV. Of that relaxation, 0.31 eV is the correction for the cell's size, mostly for the ions' polarisation beyond it. The motion and its forces are only those within the cell. By the forces that set off that motion, the phonons' mean energy is 91 meV, and so the Huang–Rhys factor is 9.7. That makes the band 0.67 eV wide at half its height in the cold, and 0.69 eV at 300 K. The two states' parabolas cross 3.3 eV up, which is the classical barrier to capture without light. Any error in HSE06's gap passes into these energies. Stiff modes rule the phonons' mean energy, so the Huang–Rhys factor is a lower bound. This hybrid's light, as it's calculated here, wasn't checked against measurement.", "These further numbers aren't settled. By HSE06's own states, at +2, +1 and 0, (+1/0) lies 0.16 eV inside the conduction band.", "In such a compound of Nb, HSE06's gap may be too wide as well as too narrow, and the levels' depths err with it."], "on DD-RSH-CAM": ["Our DFT code then relaxed the perfect cell and four of the defect's structures in DD-RSH-CAM, on the same lattice. The perfect cell's atoms moved by up to 0.08 Å, which gained 1.75 eV, and the defect's structures were given the same moves beforehand. The valence-band top and the gap of 6.19 eV are DD-RSH-CAM's by our DFT code for the crystal's own cell, whose atoms were relaxed likewise, but on a k-mesh and with its symmetry kept. That widened the gap by 0.16 eV. DD-RSH-CAM's share of exact exchange falls from 100% at short range to 20% at long range, which is the inverse of the crystal's electronic permittivity, and is half way between at 0.3 Å. Where a band edge is made of d levels whose shell isn't full, DD-RSH-CAM's gap can be far too wide: by 1 to 3 eV in the monoxides from MnO to NiO (Liu et al., 2020, J. Phys.: Condens. Matter 32, 015502). In our tests it is 0.7 eV too wide in TiO₂, whose shell is empty, and in LiCoO₂, whose cobalt has no moment, it is 6.5 eV where HSE06 gives 4.2.", "A carrier that is widely spread in r²SCAN isn't shown to be localised in the hybrid. Such an electron's level is less sure.", "At each structure's end our DFT code searched for a lower electronic state, with the net spin free. The atoms were held in that search, so it can miss a state that is lower only once they have moved. For the states that count it found none more than 0.03 eV lower.", "With r²SCAN, VASP also relaxed the states that are stable or nearly so in a larger supercell, of 190 atoms whose images lie 13.7 Å apart, and corrected them likewise. That changed their energies by +0.06 eV at +2 and −0.02 eV at +1. DD-RSH-CAM wasn't run in that cell, and its energies at those charges are given the same changes. Any other charge takes the change of the nearest one that was repeated without a trapped carrier. Where its own electron is spread and not trapped, that state takes the change of the one without it.", "As the Fermi level rises through the gap, the defect's charge goes from +2 to +1, then 0. (+2/+1) lies 4.87 eV above the valence-band top and 1.32 eV below the conduction-band bottom. (+1/0) lies 6.01 eV above the valence-band top and 0.18 eV below the conduction-band bottom. No negative state was found to be stable in the gap.", "Counting from the valence-band top, the study from r²SCAN's energies, in HSE06's gap of 5.0 eV, has (+2/+1) at 4.15 eV; (+1/0) not settled. That puts (+2/+1) 0.88 eV below HSE06's conduction-band bottom. That study's energy at a charge of +1 isn't plain r²SCAN's, whose self-interaction tends to spread a carrier. The trapped electron's energy is taken from its orbital, as calculated in the same structure without that carrier.", "At a charge of +2, it has 3 O at 1.41 Å, where Li had 6 O at 2.10 to 2.27 Å (of which 3 O are now 2.95 Å away), and lies 0.7 Å off the site. At a charge of +1, with one unpaired electron and 73% of the atoms' spin on one Nb, it has 3 O at 1.40 Å, where Li had 6 O at 2.10 to 2.27 Å (of which 3 O are now 2.89 to 2.98 Å away), and lies 0.7 Å off the site. At a charge of 0, it has 3 O at 1.45 Å, where Li had 6 O at 2.10 to 2.27 Å (of which 3 O are now 3.36 Å away), and lies 1.9 Å off the site, and one Nb atom has moved 1.3 Å away from the defect's site.", "The defect's own relaxation in DD-RSH-CAM gained 0.39 eV at +2, 0.71 eV at +1 and 0.83 eV at 0. With self-interaction taken out, the study in r²SCAN traps an electron 0.88 eV from the conduction-band bottom, at a charge of +1. Methods can differ by half an eV or more on such a carrier, even on one structure.", "At a charge of +1 the defect can capture a hole from the valence-band top, which frees 4.87 eV. The atoms then move, by 1.8 amu^½ Å in mass-weighted distance, and give 1.01 eV to phonons, so the emission peaks at 3.86 eV. Of that relaxation, 0.32 eV is the correction for the cell's size, mostly for the ions' polarisation beyond it. The motion and its forces are only those within the cell. By the forces that set off that motion, the phonons' mean energy is 93 meV, and so the Huang–Rhys factor is 11. That makes the band 0.72 eV wide at half its height in the cold, and 0.74 eV at 300 K. The two states' parabolas cross 3.7 eV up, which is the classical barrier to capture without light. Any error in DD-RSH-CAM's gap passes into these energies. Stiff modes rule the phonons' mean energy, so the Huang–Rhys factor is a lower bound. This hybrid's light, as it's calculated here, wasn't checked against measurement.", "No run was made at a negative charge, since the search stops where PBEsol shows no level of the defect's own for more electrons, so such a state isn't ruled out."]}, "run_times": ["HSE06 single point, with a search for lower states, in our DFT code, 2 runs (80 atoms): 154 to 359 s each on 8 vCPUs (AMD EPYC, Intel Xeon).", "HSE06 relaxation, with a search for lower states, in our DFT code, 6 runs (80 atoms): 281 to 1,782 s each on 8 vCPUs (AMD EPYC, Intel Xeon).", "HSE06 band edges of the host in our DFT code (10 atoms): 14 s on 16 vCPUs (AMD EPYC).", "HSE06 relaxation of the host's own cell in our DFT code (10 atoms): 31 s on 8 vCPUs (AMD EPYC).", "HSE06 band edges of the host in our DFT code (10 atoms): 104 s on 8 vCPUs (Intel Xeon).", "DD-RSH-CAM single point, with a search for lower states, in our DFT code, 2 runs (80 atoms): 384 to 454 s each on 8 vCPUs (AMD EPYC, Intel Xeon).", "DD-RSH-CAM relaxation, with a search for lower states, in our DFT code, 6 runs (80 atoms): 386 to 4,857 s each on 8 vCPUs (AMD EPYC, Intel Xeon).", "DD-RSH-CAM band edges of the host in our DFT code (10 atoms): 30 s on 16 vCPUs (AMD EPYC).", "DD-RSH-CAM relaxation of the host's own cell in our DFT code (10 atoms): 57 s on 8 vCPUs (AMD EPYC).", "DD-RSH-CAM band edges of the host in our DFT code (10 atoms): 84 s on 8 vCPUs (Intel Xeon).", "HSE06 single point of a reference in our DFT code, 2 runs (1 to 12 atoms): 10 to 20 s each on 8 vCPUs (AMD EPYC).", "r²SCAN single point, with a search for lower states, in our DFT code, 3 runs (80 atoms): 29 to 94 s each on 8 vCPUs (AMD EPYC, Intel Xeon).", "r²SCAN single point of a reference in our DFT code, 2 runs (1 to 12 atoms): 3 to 4 s each on 8 vCPUs (AMD EPYC)."]}